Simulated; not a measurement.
{"formula": "NbW2Si6", "space_group": "C222", "property": "relaxed structure and formation energy", "method": {"name": "r²SCAN", "program": "our DFT code", "known_error": "On alloys and other crystals with few anions or none in our tests, it missed measured formation enthalpies by 0.05 eV per atom and volumes by 1.5% on average. Its competing phases and elements may have used any of our builds. Put on one zero, their energies agreed within 0.13 meV per atom in nine of ten, but about one magnetic run in fifty ended in another state."}, "notes": ["A learned potential took the relaxation's first steps, and DFT finished it. No distortion of lower symmetry was looked for, except any that an order of spins or orbitals brings, so the crystal may be unstable against one.", "The values with spin–orbit coupling rest on a further run, with no atom moved. All the others leave it out. In our tests on six compounds, our DFT code and VASP differed by 0.01 eV per atom on average in the coupling's effect on the formation energy.", "The hull is built from a list of measured and predicted phases of these elements, in the same method. Most of those were relaxed by a learned potential and then loosely by DFT, which in a few left the potential's cell as it was.", "In our tests the cohesive energies of 22 transition metals missed by 0.4 eV per atom on average, and a compound carries its elements' errors in proportion.", "The states at the Fermi level are averaged over about 0.1 eV.", "A label such as Si1 counts that element's sites, in the structure's order.", "The formation energy is relative to bcc Nb, bcc W and diamond Si.", "Our list of phases has no other structure of this formula, so none was compared."], "structure": {"cell": {"a": 4.682, "b": 8.051, "c": 6.541}, "sites": [["Nb", "2a", 0, 0, 0], ["W", "4k", 0.25, 0.25, 0.6647], ["Si", "4g", 0, 0.3383, 0], ["Si", "8l", 0.2424, 0.4186, 0.3343]], "relaxed_in": "r²SCAN", "before_relaxation": {"source": "a calculated one from the Alexandria database", "space_group": "C222", "cell": {"a": 4.713, "b": 8.108, "c": 6.576}, "sites": [["Nb", "2a", 0, 0, 0], ["W", "4k", 0.25, 0.25, 0.6647], ["Si", "4g", 0, 0.3382, 0], ["Si", "8l", 0.2425, 0.4187, 0.3343]]}}, "values": {"formation_energy_eV_per_atom": -0.341, "energy_above_hull_meV_per_atom": 45, "cohesive_energy_eV_per_atom": 5.94, "band_gap_eV": 0.0, "states_at_fermi_level_per_eV_per_atom": 0.22, "unenhanced_sommerfeld_coefficient_mJ_per_K2_per_mol_of_atoms": 0.51, "density_g_per_cm3": 8.47, "volume_Å3_per_atom": 13.7, "magnetic_order": "none", "formation_energy_with_spin_orbit_eV_per_atom": -0.324, "band_gap_with_spin_orbit_eV": 0.0, "states_at_fermi_level_with_spin_orbit_per_eV_per_atom": 0.22, "dimensions_of_bonding": 3, "is_polar": false, "nearest_neighbours_Å": {"Si–Si": 2.53, "W–Si": 2.55, "Nb–Si": 2.58}, "neighbours": {"Nb": "10 Si (4 at 2.58, 4 at 2.68 and 2 at 2.72 Å) and 4 W at 3.20 Å", "W": "10 Si at 2.55 to 2.74 Å, 2 W at 3.18 Å and 2 Nb at 3.20 Å", "Si1": "5 Si (2 at 2.55, 1 at 2.60 and 2 at 2.74 Å), 2 W at 2.59 Å and 3 Nb (2 at 2.68 and 1 at 2.72 Å)", "Si2": "5 Si at 2.53 to 2.75 Å, 4 W at 2.55 to 2.74 Å and 1 Nb at 2.58 Å"}, "lowest_mixture_of_other_formulas": [{"formula": "WSi2", "space_group": "I4/mmm", "share_of_atoms": 0.667, "formation_energy_eV_per_atom": -0.312, "structure_is_from": "the Materials Project"}, {"formula": "NbSi2", "space_group": "P6_422", "share_of_atoms": 0.333, "formation_energy_eV_per_atom": -0.535, "structure_is_from": "the Materials Project"}], "energy_above_that_mixture_meV_per_atom": 45}, "notes_on_the_results": {"notes": ["No lower state came from starting with parallel spins."]}, "run_times": {"relaxation_and_ground_state": ["The learned potential PET-MAD, first guess at the structure, which DFT may not use (9 atoms): 13 s on 4 vCPUs (AMD EPYC).", "Our DFT code, r²SCAN single point, 5 runs (9 atoms): from 11 s (96 k-points, spin-polarised) to 26 s (756 k-points) on 4 vCPUs (AMD EPYC), summing to 83 s.", "Our DFT code, r²SCAN relaxation (9 atoms, 320 k-points, 6 steps): 9 s on 16 vCPUs (AMD EPYC).", "Our DFT code, r²SCAN single point with band energies (9 atoms, 360 k-points, bands at 301 k-points): 9 s on 16 vCPUs (AMD EPYC).", "Our DFT code, r²SCAN single point with density of states (9 atoms, 180 k-points, 1,440-point k-mesh for the density of states): 10 s on 16 vCPUs (AMD EPYC).", "Our DFT code, r²SCAN+SOC single point with density of states (9 atoms, 180 k-points, 1,440-point k-mesh for the density of states): 29 s on 16 vCPUs (AMD EPYC).", "Together these used 22 vCPU-minutes."]}}